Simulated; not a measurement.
{"material": "amorphous H₃₇B₃₆Si₂₇ at 2.069 g/cm³", "family": "covalent amorphous films", "design": {"base": "B", "second": "H", "second_percent": 37, "third": "Si", "third_percent": 27, "fourth": null, "fourth_percent": 0, "packing": 100}, "nominal_atomic_percent": {"B": 36.0, "H": 37.0, "Si": 27.0}, "method": "Learned potentials (NEPs) cooled 6 melts of about 136 atoms (starting temperature 2000 to 2300 K) at 4.4 to 20 K/ps, at the design's density. Of several coolings of each, the amorphous one of lowest energy was annealed by the learned potential PET-MAD. The amorphous ones were 6 from NEP89. r²SCAN+rVV10 then relaxed each glass's atoms at 0 K. Springs hindered gas molecules from forming while it was hot, and where there is Si they also hinder any O from bonding to C or H. The density is an input. So fast a quench leaves far more dangling bonds than a real film has, and the composition may really crystallise or unmix. VASP then calculated the cells in r²SCAN+rVV10 at one k-point, without spin. A cell counts as relaxed if no force is over 0.15 eV/Å. A learned potential proposes how the ions follow a strain or a field, and directions in which it slides are pinned. That can leave one cell's modulus a fifth too high. The moduli are Voigt's averages, an upper bound. Neighbours are counted within 0.4 Å of the sum of their covalent radii but not across four-membered rings, and their means are over the atoms other than hydrogen. The mean bond length averages each kind of bond's median, and leaves out bonds to hydrogen. The formation energy is from the elements' crystals and molecules, whose runs had their own cutoff and k-meshes, with no correction. The electrons' responses are plain r²SCAN's. The spectrum is of independent electrons on a finer mesh, with the empty bands raised by HSE06's shift. The index is at 633 nm, from ε∞ in a finite field, with that spectrum's dispersion. A defect's absorption can pull a cell's index below √ε∞.", "check_against_measurements": {"summary": "Against measurements on deposited films, at their measured densities, this method's mean error, and its root-mean-square error in a change, were: Young's modulus 15% high and 31% (9 cases, and 4 with no value); index 31% high and 76% (10 cases, and 7 with no value); dielectric constant κ 4% low and 23% (13 cases, and 1 with no value). Over amorphous materials of all sorts, they were 1% high and 2% for 50 bond lengths, and 1% high and 13% for 53 coordination numbers. The index did no better than predicting no change. No formation energy or thermal conductivity was compared.", "properties": {"Young's modulus": {"bar": "missed, with an error in a change of 31%, against a bar of 22% and 143% for predicting no change", "least_change_taken_as_resolved": "37%"}, "dielectric constant κ": {"bar": "missed, with an error in a change of 23%, against a bar of 15% and 40% for predicting no change", "least_change_taken_as_resolved": "27%"}, "mean bond length": {"bar": "missed, with an error in a change of 2.7% among films, against a bar of 2% and 22% for predicting no change", "least_change_taken_as_resolved": "4%"}, "mean coordination number": {"bar": "missed, with an error in a change of 13% (15% among films), against a bar of 10% and 69% for predicting no change", "least_change_taken_as_resolved": "17%"}}, "failed": {"refractive index": "an error in a change of 76%, against a bar of 3.5% and 18% for predicting no change"}}, "caution": "Some of these results are doubtful; see the notes after them.", "density_g_per_cm3": {"mean": 2.069, "standard_error": 0.0, "cells": 6}, "youngs_modulus_gpa": {"mean": 105.305, "standard_error": 3.471, "cells": 5}, "refractive_index": {"mean": 3.333, "standard_error": 0.104, "cells": 3}, "static_dielectric_constant": {"mean": 12.717, "standard_error": 0.149, "cells": 2}, "mean_coordination": {"mean": 5.177, "standard_error": 0.027, "cells": 6}, "mean_bond_length_angstrom": {"mean": 1.963, "standard_error": 0.003, "cells": 6}, "formation_energy_ev_per_atom": {"mean": 0.134, "standard_error": 0.005, "cells": 6}, "pressure_gpa": {"mean": 6.806, "standard_error": 0.427, "cells": 6}, "reuss_lower_bound_on_youngs_modulus_gpa": 100.768, "neighbours": {"B": {"B": {"number": 4.71, "median_distance_angstrom": 1.757}, "H": {"number": 0.877, "median_distance_angstrom": 1.189}, "Si": {"number": 0.41, "median_distance_angstrom": 2.025}}, "H": {"B": {"number": 0.854, "median_distance_angstrom": 1.189}, "Si": {"number": 0.236, "median_distance_angstrom": 1.49}}, "Si": {"B": {"number": 0.545, "median_distance_angstrom": 2.025}, "H": {"number": 0.323, "median_distance_angstrom": 1.49}, "Si": {"number": 3.218, "median_distance_angstrom": 2.342}}}, "notes_on_the_results": {"remarks": ["Cell 2 gave no ions' response. The learned potential, which proposes the ions' moves, kept sliding into other minima.", "Cell 4 gave no response to a field. Its ε∞ was very uneven or far too large, as a level in the gap can make it, and is left out.", "Cell 5 gave no elastic constants. The learned potential, which proposes the ions' moves, kept sliding into other minima.", "Cell 3's response to a field is kept, but is doubtful. Its gap in r²SCAN is under 0.25 eV on the spectrum's finer mesh, and defect levels often inflate such a cell's ε∞, which here is 10.3.", "Where a cell's gap on that mesh is over 0.25 eV, ε∞ is 10.0, 9.9.", "HSE06's highest filled and lowest empty levels at Γ, which may be a defect's, lie 1.28, 0.71, 0.77, 0.62 eV apart in the cells. It puts the six levels on each side of the gap 0.46 eV further apart, on average, than r²SCAN does.", "The cells' own indices are 3.488, 3.374, 3.127.", "These cells' mean spectrum absorbs at the index's wavelength (α is about 100,000 cm⁻¹), so that figure is the real part."]}, "run_times": ["melt and quenches on learned NEPs in LAMMPS, and an anneal on PET-MAD-S 1.6, 6 runs (134 to 137 atoms): 7,861 to 13,500 s each on 4 vCPUs (AMD EPYC).", "r²SCAN+rVV10 relaxation in VASP, 6 runs (134 to 137 atoms): 554 to 1,018 s each on 16 vCPUs (AMD EPYC, Intel Xeon).", "r²SCAN response to a field in VASP, 4 runs (134 to 137 atoms): 583 to 1,069 s each on 16 vCPUs (AMD EPYC, Intel Xeon).", "r²SCAN+rVV10 force constants in VASP, 3 runs (134 to 137 atoms): 417 to 792 s each on 16 vCPUs (AMD EPYC, Intel Xeon).", "r²SCAN+rVV10 elastic constants in VASP, 5 runs (134 to 137 atoms): 686 to 1,205 s each on 16 vCPUs (AMD EPYC, Intel Xeon).", "HSE06 levels in VASP, 4 runs (134 to 137 atoms): 51 to 103 s each on 16 vCPUs (AMD EPYC, Intel Xeon).", "r²SCAN optical spectrum in VASP, 4 runs (134 to 137 atoms): 234 to 413 s each on 16 vCPUs (AMD EPYC, Intel Xeon).", "r²SCAN+rVV10 force constants in VASP, with no result: 781 s on 16 vCPUs (AMD EPYC).", "r²SCAN+rVV10 elastic constants in VASP, with no result: 372 s on 16 vCPUs (AMD EPYC)."]}